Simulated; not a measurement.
{"formula": "TlAlMo2O8", "space_group": "P-3m1", "property": "large polarons", "method": {"name": "r²SCAN, by Fröhlich's model and Feynman's solution of it, from the band masses, the Born charges and the vibrations at Γ", "program": "dft", "known_error": "In our tests on six simple semiconductors and halides, the electrons' coupling lay within 20% of the value that follows from measurements in five (listed by Devreese, arXiv:cond-mat/0004497) and was half of it in CuCl (whose measured phonon we took from memory), and holes, edges of d or f bands and compounds of Pb, Bi or Po weren't tested."}, "notes": ["Spin–orbit coupling is left out. Where an edge is made of the levels of Tl, other than s levels, it can change that carrier's mass severalfold, and the other values change with the mass.", "Masses are in electron masses, at the polar phonons' energy from each band edge, and α is the Fröhlich coupling. The model leaves out short-range forces, which can trap a carrier whatever its α.", "Here k is in the reciprocal vectors of the cell that is given.", "The remaining notes are on the crystal's structure and ground state.", "In a wide-gap oxide of Ti, V, Nb, Ta, Mo or W, the gap in r²SCAN is typically 0 to 15% below the measured edge of absorption, by our tests."], "caution": "Some of these results are doubtful; see the notes after them.", "structure": {"cell": {"a": 5.566, "c": 7.362}, "sites": [["Tl", "1a", 0, 0, 0], ["Al", "1b", 0, 0, 0.5], ["Mo", "2d", "1/3", "2/3", 0.2738], ["O", "2d", "1/3", "2/3", 0.0397], ["O", "6i", 0.1582, 0.8418, 0.3491]], "relaxed_in": "r²SCAN", "starting_structure": "a calculated one from the Materials Project"}, "values": {"electron_frohlich_coupling": null, "electron_polaron_binding_meV": null, "electron_polaron_mass_m_e": null, "hole_frohlich_coupling": null, "hole_polaron_binding_meV": null, "hole_polaron_mass_m_e": null, "mean_longitudinal_polar_phonon_meV": null}, "ground_state": {"method": "r²SCAN", "program": "dft", "energy_above_hull_meV_per_atom": 0, "magnetic_order": "none"}, "notes_on_the_results": {"notes": ["A vibration at Γ is too near zero to tell whether the crystal would distort. It lies at 22i cm⁻¹, and its kinetic energy is 100% O.", "ε∞ is 3.26. What follows is for the undistorted crystal, and leaves out any vibration that stays imaginary with the long wave's own field. By the others, 1/ε∞ − 1/ε₀, as a mean over directions, is 0.199. The longitudinal polar modes that screen most lie between 6 and 121 meV. One mean stands for them only roughly. Of all this, only ε∞ counts as a value.", "Electrons, at a point near k = (0.03, 0.11, 0.17): the conductivity mass is 4.2, and α uses ⟨√m⟩² = 5.4. Summed over the polar modes, α is 10.42, and with a mean phonon of 37 meV the length √(ħ/2mω) is 4.3 Å. The polaron is bound by 536 meV, and its mass is 2100. With the band's anisotropy, the coupling is taken to add to the polaron's mass as α = 13.46 would in a round band. By direction and band, the masses run from about 2.3 to 17 or more, so one mass stands for them only roughly. The polaron's binding and mass are unsure, since so strongly coupled a carrier may well trap itself and hop, which a large polaron's model doesn't describe. None of these numbers for the electrons counts as a value, since the crystal may distort.", "Holes, at Γ: the conductivity mass is 2.8, and α uses ⟨√m⟩² = 3.5. Summed over the polar modes, α is 8.27, and with a mean phonon of 37 meV the length √(ħ/2mω) is 5.5 Å. The polaron is bound by 376 meV, and its mass is 640. With the band's anisotropy, the coupling is taken to add to the polaron's mass as α = 11.52 would in a round band. By direction and band, the masses run from about 1.7 to 20 or more, so one mass stands for them only roughly. The polaron's binding and mass are unsure, since so strongly coupled a carrier may well trap itself and hop, which a large polaron's model doesn't describe. None of these numbers for the holes counts as a value, since the crystal may distort, and since in r²SCAN another valley at H, or a flat stretch of the band, lies within 0.05 eV of their edge, and the model leaves that out."]}, "run_times": {"this_property": ["r²SCAN DFPT Γ-point phonons, permittivity and Born charges with their ground state (12 atoms, 48 k-points, further k-points of its own for the field's response): 17 s on 16 vCPUs (Intel Xeon).", "r²SCAN single point with band energies (12 atoms, 48 k-points, bands at 393 k-points): 18 s on 16 vCPUs (Intel Xeon).", "r²SCAN single point with band energies, 5 runs (12 atoms, 48 k-points): from 11 s (bands at 1 k-point) to 30 s (bands at 56 k-points) on 4 vCPUs (Intel Xeon), summing to 81 s.", "Together these used 15 vCPU-minutes."]}}